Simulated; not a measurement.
{"pair": "Ni–Rh", "atomic_numbers": [28, 45], "series": ["Short-range repulsion between Ni and another atom", "Short-range repulsion between Rh and another atom"], "about": "The energy of two neutral atoms as they're pushed together, over that of the separate atoms in the same method. It sets how an ion scatters and slows in plasma etching, sputtering and implantation. Each value is that of the lowest electronic state found with the nuclei at rest. A real collision can be too fast to stay in that state, and can eject electrons, and in a solid the neighbours change the last few eV.", "method": "All-electron calculations in PySCF, spin-unrestricted, with scalar relativity (spin-free X2C), Gaussian nuclei, density fitting and no spin–orbit coupling. The basis is Dyall's uncontracted all-electron triple-zeta one, to which we added even-tempered diffuse functions, and d and f functions in its gaps. It has no counterpoise correction. Of the functionals, r²SCAN is the main one, and only ωB97M-V has a term for dispersion.", "search": "At each distance r²SCAN searched the spins and the numbers of filled σ, π, δ and φ orbitals, in the like double-zeta basis, with real orbitals and the symmetry C2v. It moved one electron at a time, tried the neighbouring distances' configurations and orbitals, and tried opposite spins on the two atoms. The other methods ranked up to twelve of its configurations within 2 eV of its lowest, in that basis. Its own lowest few and each of theirs were then run in the triple-zeta basis, where each method gives its lowest. They all start from r²SCAN's orbitals, so they can miss a state that it puts higher or lacks, as where Hartree–Fock would part the two spins further, or slide into another of the same symmetry. No solution's stability was tested, so one may be a saddle point, and too high. For each free atom, up to eight within 2 eV were run in every method. A d-block atom was also run from every high-spin filling of its s and d orbitals, and of their hybrids. Under about 100 eV, Hartree–Fock then made a like search of its own for the pair, and gives the lower of its two results. MP2 and CCSD(T) weren't run on that search's states.", "correlated_methods": "CCSD(T) is unrestricted MP2 in the triple-zeta basis, plus the difference between CCSD(T) and MP2 in the double-zeta one, without its highest empty orbitals. For the pair it's the lowest over the configurations that are lowest in r²SCAN, ωB97M-V or MP2. A run with an amplitude over 0.6 has broken down, and isn't counted, for the pair or for an atom. CCSD(T) also needs the same Hartree–Fock determinant in both bases. So under 100 eV it isn't given where a jump in the difference between their MP2 correlation energies suggests otherwise, as at about 0.2% of points. MP2 and CCSD(T) correlate the outer 35 of the 73 electrons, and are given only at distances where a gap still lies between those and the rest. In MP2 tests of four heavy pairs that freeze shallow shells, that raised the repulsion by up to 4% at 20 to 110 eV, and by up to 16% at a few eV.", "formulas": "ZBL, Kr–C and Molière aren't calculations of this pair. They're the general screened Coulomb formulas that simulators of sputtering and implantation use, with the last two on Firsov's screening length, as in SDTrimSP's manual (Mutzke et al., report IPP 2019-02).", "numerical_checks": "A sample of 89 pairs was searched again, about twice as widely. Atoms with open d shells are the hardest to search, and there is one such atom in 39 of those pairs, and two in 14. Of the sample's 1845 distances, the second search was over 0.05 eV lower at 5 (at worst by 0.08 eV, for Mg–La at 2.2 Å, or 4% of its energy of 2.11 eV), and the first at 4 (at worst by 0.12 eV, for Br–Zr at 2 Å, or 7.1% of its energy of -1.67 eV). At 24 test geometries of 12 pairs, a much finer grid, exact integrals on the same density, and dropping fewer nearly dependent functions each moved r²SCAN's repulsion by at most 0.004 eV, and at most 0.7%.", "lab_check": "This sort of pair hasn't been checked against measurements, which we have only for pairs of noble gases. Pairs of noble gases missed our check against 26 curves of 14 pairs, which were fitted to the scattering of fast beams between 1954 and 1974, and mostly come from one review (Leonas, Sov. Phys. Usp. 15, 266 (1973)). At the middles of those curves, from 0.4 to 78 eV, r²SCAN's closest approach is off by a mean 5.4% (the mark was 5%, the signed mean is +3.7% and the worst 13%), CCSD(T)'s by 5.4% and the ZBL formula's by 9.7%. In its changes between pairs, of a mean 0.61 Å, r²SCAN is off by 21% (the mark was a third), with the right sign in 219 of the 222 over 0.1 Å.", "doubts": ["Some of these results are doubtful; see the notes after them."], "free_atoms_in_r²SCAN": {"Ni": {"spin": 2, "highest_filled_level_eV": -5.01}, "Rh": {"spin": 3, "highest_filled_level_eV": -4.94, "spin_in_other_methods": {"LDA": 1, "MP2": 1}}}, "energies_eV": [{"distance_Å": 0.3, "r²SCAN": 8029.4, "LDA": 8010.0, "PBE0": 8024.7, "ωB97M-V": 8029.3, "Hartree–Fock": 8036.2, "MP2": 8033.9, "CCSD(T)": 8033.7, "ZBL": 8161.9, "Kr–C": 7955.9, "Molière": 8326.4}, {"distance_Å": 0.35, "r²SCAN": 5393.4, "LDA": 5378.0, "PBE0": 5390.2, "ωB97M-V": 5393.6, "Hartree–Fock": 5399.5, "MP2": 5397.1, "CCSD(T)": 5396.8, "ZBL": 5499.0, "Kr–C": 5371.8, "Molière": 5864.4}, {"distance_Å": 0.4, "r²SCAN": 3736.0, "LDA": 3722.8, "PBE0": 3733.1, "ωB97M-V": 3736.0, "Hartree–Fock": 3740.1, "MP2": 3739.4, "CCSD(T)": 3738.4, "ZBL": 3832.6, "Kr–C": 3742.7, "Molière": 4262.7}, {"distance_Å": 0.45, "r²SCAN": 2671.5, "LDA": 2660.4, "PBE0": 2669.3, "ωB97M-V": 2672.0, "Hartree–Fock": 2675.8, "MP2": 2674.8, "CCSD(T)": 2673.9, "ZBL": 2744.9, "Kr–C": 2674.4, "Molière": 3169.2}, {"distance_Å": 0.5, "r²SCAN": 1961.7, "LDA": 1952.5, "PBE0": 1960.6, "ωB97M-V": 1962.8, "Hartree–Fock": 1968.1, "MP2": 1964.9, "CCSD(T)": 1964.9, "ZBL": 2010.0, "Kr–C": 1951.5, "Molière": 2395.7}, {"distance_Å": 0.6, "r²SCAN": 1031.1, "LDA": 1024.8, "PBE0": 1029.9, "ωB97M-V": 1031.6, "Hartree–Fock": 1033.3, "MP2": 1031.8, "CCSD(T)": 1031.4, "ZBL": 1135.4, "Kr–C": 1092.9, "Molière": 1418.1}, {"distance_Å": 0.7, "r²SCAN": 558.5, "LDA": 554.1, "PBE0": 557.9, "ωB97M-V": 559.1, "Hartree–Fock": 560.5, "MP2": 558.5, "CCSD(T)": 558.4, "ZBL": 675.9, "Kr–C": 645.0, "Molière": 866.9}, {"distance_Å": 0.8, "r²SCAN": 319.7, "LDA": 316.2, "PBE0": 319.4, "ωB97M-V": 320.3, "Hartree–Fock": 322.3, "MP2": 319.3, "CCSD(T)": 319.5, "ZBL": 418.2, "Kr–C": 395.8, "Molière": 541.8}, {"distance_Å": 0.9, "r²SCAN": 190.6, "LDA": 187.5, "PBE0": 190.6, "ωB97M-V": 191.3, "Hartree–Fock": 194.4, "MP2": 189.9, "CCSD(T)": 190.7, "ZBL": 266.8, "Kr–C": 250.0, "Molière": 344.2}, {"distance_Å": 1.0, "r²SCAN": 115.9, "LDA": 112.9, "PBE0": 116.1, "ωB97M-V": 116.6, "Hartree–Fock": 121.2, "MP2": 114.6, "CCSD(T)": 116.2, "ZBL": 174.4, "Kr–C": 161.4, "Molière": 221.4}, {"distance_Å": 1.1, "r²SCAN": 70.48, "LDA": 67.44, "PBE0": 70.91, "ωB97M-V": 71.35, "Hartree–Fock": 77.03, "MP2": 68.88, "CCSD(T)": 70.95, "ZBL": 116.5, "Kr–C": 106.0, "Molière": 143.9}, {"distance_Å": 1.2, "r²SCAN": 42.39, "LDA": 39.39, "PBE0": 42.99, "ωB97M-V": 43.38, "Hartree–Fock": 49.57, "MP2": 40.82, "CCSD(T)": 42.96, "ZBL": 79.34, "Kr–C": 70.52, "Molière": 94.29}, {"distance_Å": 1.3, "r²SCAN": 24.93, "LDA": 22.09, "PBE0": 25.61, "ωB97M-V": 25.95, "Hartree–Fock": 32.81, "MP2": 22.88, "CCSD(T)": 25.38, "ZBL": 54.95, "Kr–C": 47.39, "Molière": 62.22}, {"distance_Å": 1.4, "r²SCAN": 14.15, "LDA": 11.45, "PBE0": 14.89, "ωB97M-V": 15.19, "Hartree–Fock": 22.18, "MP2": 13.07, "CCSD(T)": 14.61, "ZBL": 38.66, "Kr–C": 32.1, "Molière": 41.31}, {"distance_Å": 1.5, "r²SCAN": 7.374, "LDA": 4.83, "PBE0": 8.076, "ωB97M-V": 8.428, "Hartree–Fock": 14.92, "MP2": 6.03, "CCSD(T)": 7.892, "ZBL": 27.59, "Kr–C": 21.89, "Molière": 27.56}, {"distance_Å": 1.6, "r²SCAN": 3.117, "LDA": 0.667, "PBE0": 3.799, "ωB97M-V": 4.111, "Hartree–Fock": 10.26, "MP2": 1.502, "CCSD(T)": 3.502, "ZBL": 19.96, "Kr–C": 15.0, "Molière": 18.47}, {"distance_Å": 1.8, "r²SCAN": -0.935, "LDA": -3.232, "PBE0": -0.222, "ωB97M-V": 0.044, "Hartree–Fock": 4.783, "CCSD(T)": -0.594, "ZBL": 10.81, "Kr–C": 7.145, "Molière": 8.391}, {"distance_Å": 2.0, "r²SCAN": -2.127, "LDA": -4.265, "PBE0": -1.435, "ωB97M-V": -1.241, "Hartree–Fock": 2.214, "CCSD(T)": -1.562, "ZBL": 6.092, "Kr–C": 3.449, "Molière": 3.86}], "closest_approach": {"about": "The turning point of a head-on collision with that energy in the centre-of-mass frame, by interpolating each method's energies.", "values": [{"energy_eV": 1, "distance_Å": {"r²SCAN": 1.677, "LDA": 1.589, "PBE0": 1.711, "ωB97M-V": 1.728, "MP2": 1.619, "CCSD(T)": 1.69, "ZBL": 2.701, "Kr–C": 2.346, "Molière": 2.354}, "formulas'_errors_in_%_of_r²SCAN's_distance": {"ZBL": 61.1, "Kr–C": 39.9, "Molière": 40.4}, "of_the_methods_but_Hartree–Fock": {"spread_in_%_of_r²SCAN's_distance": 8.3, "against_ZBL": "all stop the atoms closer together"}}, {"energy_eV": 3, "distance_Å": {"r²SCAN": 1.604, "LDA": 1.538, "PBE0": 1.626, "ωB97M-V": 1.637, "Hartree–Fock": 1.921, "MP2": 1.558, "CCSD(T)": 1.615, "ZBL": 2.263, "Kr–C": 2.039, "Molière": 2.065}, "formulas'_errors_in_%_of_r²SCAN's_distance": {"ZBL": 41.1, "Kr–C": 27.1, "Molière": 28.8}, "of_the_methods_but_Hartree–Fock": {"spread_in_%_of_r²SCAN's_distance": 6.2, "against_ZBL": "all stop the atoms closer together"}}, {"energy_eV": 10, "distance_Å": {"r²SCAN": 1.456, "LDA": 1.418, "PBE0": 1.467, "ωB97M-V": 1.472, "Hartree–Fock": 1.607, "MP2": 1.439, "CCSD(T)": 1.464, "ZBL": 1.826, "Kr–C": 1.709, "Molière": 1.755}, "formulas'_errors_in_%_of_r²SCAN's_distance": {"ZBL": 25.5, "Kr–C": 17.4, "Molière": 20.6}, "of_the_methods_but_Hartree–Fock": {"spread_in_%_of_r²SCAN's_distance": 3.7, "against_ZBL": "all stop the atoms closer together"}}, {"energy_eV": 30, "distance_Å": {"r²SCAN": 1.266, "LDA": 1.248, "PBE0": 1.27, "ωB97M-V": 1.272, "Hartree–Fock": 1.323, "MP2": 1.253, "CCSD(T)": 1.269, "ZBL": 1.475, "Kr–C": 1.418, "Molière": 1.479}, "formulas'_errors_in_%_of_r²SCAN's_distance": {"ZBL": 16.5, "Kr–C": 12.0, "Molière": 16.9}, "of_the_methods_but_Hartree–Fock": {"spread_in_%_of_r²SCAN's_distance": 1.9, "against_ZBL": "all stop the atoms closer together"}}, {"energy_eV": 100, "distance_Å": {"r²SCAN": 1.03, "LDA": 1.024, "PBE0": 1.03, "ωB97M-V": 1.031, "Hartree–Fock": 1.042, "MP2": 1.027, "CCSD(T)": 1.031, "ZBL": 1.139, "Kr–C": 1.114, "Molière": 1.186}, "formulas'_errors_in_%_of_r²SCAN's_distance": {"ZBL": 10.6, "Kr–C": 8.2, "Molière": 15.2}, "of_the_methods_but_Hartree–Fock": {"spread_in_%_of_r²SCAN's_distance": 0.7, "against_ZBL": "all stop the atoms closer together"}}, {"energy_eV": 300, "distance_Å": {"r²SCAN": 0.812, "LDA": 0.81, "PBE0": 0.812, "ωB97M-V": 0.812, "Hartree–Fock": 0.814, "MP2": 0.812, "CCSD(T)": 0.812, "ZBL": 0.873, "Kr–C": 0.86, "Molière": 0.931}, "formulas'_errors_in_%_of_r²SCAN's_distance": {"ZBL": 7.6, "Kr–C": 5.9, "Molière": 14.6}, "of_the_methods_but_Hartree–Fock": {"spread_in_%_of_r²SCAN's_distance": 0.3, "against_ZBL": "all stop the atoms closer together"}}, {"energy_eV": 1000, "distance_Å": {"r²SCAN": 0.605, "LDA": 0.604, "PBE0": 0.605, "ωB97M-V": 0.605, "Hartree–Fock": 0.605, "MP2": 0.605, "CCSD(T)": 0.605, "ZBL": 0.624, "Kr–C": 0.616, "Molière": 0.67}, "formulas'_errors_in_%_of_r²SCAN's_distance": {"ZBL": 3.1, "Kr–C": 1.9, "Molière": 10.8}, "of_the_methods_but_Hartree–Fock": {"spread_in_%_of_r²SCAN's_distance": 0.2, "against_ZBL": "all stop the atoms closer together"}}, {"energy_eV": 3000, "distance_Å": {"r²SCAN": 0.4322, "LDA": 0.4316, "PBE0": 0.4321, "ωB97M-V": 0.4322, "Hartree–Fock": 0.4324, "MP2": 0.4324, "CCSD(T)": 0.4323, "ZBL": 0.4363, "Kr–C": 0.4325, "Molière": 0.4596}, "formulas'_errors_in_%_of_r²SCAN's_distance": {"ZBL": 1.0, "Kr–C": 0.1, "Molière": 6.3}, "of_the_methods_but_Hartree–Fock": {"spread_in_%_of_r²SCAN's_distance": 0.2, "against_ZBL": "all stop the atoms closer together"}}]}, "momentum_transfer_cross_section": {"about": "The classical scattering integral of 1 − cos θ over the impact area, at that energy in the centre-of-mass frame, by our own quadrature. A calculated curve counts only where it's positive, so the pair's attraction is left out. The nuclear stopping is the energy that the moving atom loses to one at rest, integrated over the impact area, and so is that area times half its loss in a head-on collision. It's for the elements' mean masses, and leaves out electronic stopping.", "values": [{"energy_eV": 100, "area_Å²": {"r²SCAN": 3.83, "LDA": 3.78, "PBE0": 3.83, "ωB97M-V": 3.84, "MP2": 3.8, "CCSD(T)": 3.84, "ZBL": 4.76, "Kr–C": 4.53, "Molière": 5.06}, "formulas'_errors_in_%_of_r²SCAN's_area": {"ZBL": 24.5, "Kr–C": 18.2, "Molière": 32.1}, "nuclear_stopping": {"Ni on Rh": {"energy_in_the_laboratory_eV": 157, "eV_Å²": {"r²SCAN": 278.0, "ZBL": 346.0}}, "Rh on Ni": {"energy_in_the_laboratory_eV": 275, "eV_Å²": {"r²SCAN": 488.0, "ZBL": 607.0}}}}, {"energy_eV": 300, "area_Å²": {"r²SCAN": 2.45, "LDA": 2.44, "PBE0": 2.45, "ωB97M-V": 2.45, "MP2": 2.45, "CCSD(T)": 2.45, "ZBL": 2.87, "Kr–C": 2.78, "Molière": 3.22}, "formulas'_errors_in_%_of_r²SCAN's_area": {"ZBL": 17.1, "Kr–C": 13.3, "Molière": 31.3}, "nuclear_stopping": {"Ni on Rh": {"energy_in_the_laboratory_eV": 471, "eV_Å²": {"r²SCAN": 535.0, "ZBL": 626.0}}, "Rh on Ni": {"energy_in_the_laboratory_eV": 826, "eV_Å²": {"r²SCAN": 937.0, "ZBL": 1100.0}}}}, {"energy_eV": 1000, "area_Å²": {"r²SCAN": 1.39, "LDA": 1.38, "PBE0": 1.39, "ωB97M-V": 1.39, "MP2": 1.39, "CCSD(T)": 1.39, "ZBL": 1.52, "Kr–C": 1.49, "Molière": 1.76}, "formulas'_errors_in_%_of_r²SCAN's_area": {"ZBL": 9.9, "Kr–C": 7.1, "Molière": 27.1}, "nuclear_stopping": {"Ni on Rh": {"energy_in_the_laboratory_eV": 1570, "eV_Å²": {"r²SCAN": 1010.0, "ZBL": 1110.0}}, "Rh on Ni": {"energy_in_the_laboratory_eV": 2753, "eV_Å²": {"r²SCAN": 1770.0, "ZBL": 1940.0}}}}, {"energy_eV": 3000, "area_Å²": {"r²SCAN": 0.76, "LDA": 0.758, "PBE0": 0.76, "ωB97M-V": 0.76, "MP2": 0.761, "CCSD(T)": 0.761, "ZBL": 0.779, "Kr–C": 0.764, "Molière": 0.889}, "formulas'_errors_in_%_of_r²SCAN's_area": {"ZBL": 2.5, "Kr–C": 0.5, "Molière": 16.9}, "nuclear_stopping": {"Ni on Rh": {"energy_in_the_laboratory_eV": 4711, "eV_Å²": {"r²SCAN": 1660.0, "ZBL": 1700.0}}, "Rh on Ni": {"energy_in_the_laboratory_eV": 8260, "eV_Å²": {"r²SCAN": 2900.0, "ZBL": 2980.0}}}}]}, "electronic_states": {"about": "In r²SCAN. The screening is the energy as a share of the bare nuclei's repulsion. The spin is the excess of electrons with one spin over those with the other, or 2S. Where S² is well over S(S + 1), the determinant mixes several spin states, and its spin needn't be the true ground state's. Other methods' spins are given where their lowest configuration's differs. A dipole is positive if the second atom's end is. The next configuration's energy is over the lowest's, and is given only where one that was run lies within 1 eV. It has to differ in its numbers of σ, π, δ or φ electrons, or of doubly filled orbitals.", "values": [{"distance_Å": 0.3, "screening": 0.133, "electrons": "29 σ, 32 π, 12 δ", "spin": 1, "S²": 0.76, "highest_filled_level_eV": -4.06, "dipole_D": 1.34, "next_configuration_eV": 0.47, "starts_tried": 5}, {"distance_Å": 0.35, "screening": 0.104, "electrons": "29 σ, 32 π, 12 δ", "spin": 1, "S²": 0.76, "highest_filled_level_eV": -5.41, "dipole_D": 2.29, "starts_tried": 6}, {"distance_Å": 0.4, "screening": 0.0824, "electrons": "29 σ, 32 π, 12 δ", "spin": 1, "S²": 0.76, "highest_filled_level_eV": -5.73, "dipole_D": 2.7, "starts_tried": 10}, {"distance_Å": 0.45, "screening": 0.0663, "electrons": "29 σ, 32 π, 12 δ", "spin": 1, "S²": 0.76, "highest_filled_level_eV": -5.5, "dipole_D": 2.95, "starts_tried": 14}, {"distance_Å": 0.5, "screening": 0.0541, "electrons": "29 σ, 32 π, 12 δ", "spin": 1, "S²": 0.76, "highest_filled_level_eV": -4.45, "dipole_D": 5.45, "next_configuration_eV": 0.99, "starts_tried": 15}, {"distance_Å": 0.6, "screening": 0.0341, "electrons": "31 σ, 30 π, 12 δ", "spin": 3, "S²": 3.76, "highest_filled_level_eV": -4.52, "dipole_D": 0.72, "next_configuration_eV": 0.19, "starts_tried": 14}, {"distance_Å": 0.7, "screening": 0.0215, "electrons": "31 σ, 30 π, 12 δ", "spin": 3, "S²": 3.75, "highest_filled_level_eV": -4.5, "dipole_D": 0.73, "next_configuration_eV": 0.21, "starts_tried": 14}, {"distance_Å": 0.8, "screening": 0.0141, "electrons": "31 σ, 30 π, 12 δ", "spin": 3, "S²": 3.76, "highest_filled_level_eV": -4.59, "dipole_D": 0.74, "next_configuration_eV": 0.25, "starts_tried": 13}, {"distance_Å": 0.9, "screening": 0.00945, "electrons": "31 σ, 30 π, 12 δ", "spin": 3, "S²": 3.76, "highest_filled_level_eV": -4.64, "dipole_D": 0.72, "next_configuration_eV": 0.28, "starts_tried": 15}, {"distance_Å": 1.0, "screening": 0.00639, "electrons": "31 σ, 30 π, 12 δ", "spin": 3, "S²": 3.76, "highest_filled_level_eV": -4.56, "dipole_D": 0.68, "spin_in_other_methods": {"LDA": 1}, "next_configuration_eV": 0.2, "starts_tried": 18}, {"distance_Å": 1.1, "screening": 0.00427, "electrons": "31 σ, 30 π, 12 δ", "spin": 3, "S²": 3.76, "highest_filled_level_eV": -4.39, "dipole_D": 0.57, "spin_in_other_methods": {"LDA": 1}, "next_configuration_eV": 0.08, "starts_tried": 18}, {"distance_Å": 1.2, "screening": 0.0028, "electrons": "30 σ, 31 π, 12 δ", "spin": 1, "S²": 0.82, "highest_filled_level_eV": -3.58, "dipole_D": 2.06, "spin_in_other_methods": {"Hartree–Fock": 3, "MP2": 3, "CCSD(T)": 3}, "next_configuration_eV": 0.01, "starts_tried": 31}, {"distance_Å": 1.3, "screening": 0.00179, "electrons": "30 σ, 31 π, 12 δ", "spin": 1, "S²": 0.77, "highest_filled_level_eV": -3.52, "dipole_D": 1.82, "spin_in_other_methods": {"Hartree–Fock": 3}, "next_configuration_eV": 0.1, "starts_tried": 32}, {"distance_Å": 1.4, "screening": 0.00109, "electrons": "30 σ, 31 π, 12 δ", "spin": 1, "S²": 0.76, "highest_filled_level_eV": -3.62, "dipole_D": 1.53, "spin_in_other_methods": {"Hartree–Fock": 3}, "next_configuration_eV": 0.06, "starts_tried": 30}, {"distance_Å": 1.5, "screening": 0.00061, "electrons": "31 σ, 30 π, 12 δ", "spin": 3, "S²": 3.76, "highest_filled_level_eV": -4.01, "dipole_D": 0.62, "spin_in_other_methods": {"MP2": 1}, "next_configuration_eV": 0.15, "starts_tried": 34}, {"distance_Å": 1.6, "screening": 0.000275, "electrons": "31 σ, 30 π, 12 δ", "spin": 3, "S²": 3.76, "highest_filled_level_eV": -4.27, "dipole_D": 0.68, "spin_in_other_methods": {"MP2": 1}, "next_configuration_eV": 0.35, "starts_tried": 38}, {"distance_Å": 1.8, "screening": -9.27e-05, "electrons": "31 σ, 30 π, 12 δ", "spin": 3, "S²": 3.77, "highest_filled_level_eV": -4.11, "dipole_D": 0.57, "next_configuration_eV": 0.27, "starts_tried": 37}, {"distance_Å": 2.0, "screening": -0.000235, "electrons": "31 σ, 31 π, 11 δ", "spin": 3, "S²": 3.79, "highest_filled_level_eV": -4.3, "dipole_D": 0.48, "next_configuration_eV": 0.03, "starts_tried": 42}]}, "convergence_with_the_basis": [{"distance_Å": 0.45, "r²SCAN_eV": {"double_zeta": 2714.6, "triple_zeta": 2671.5, "quadruple_zeta": 2665.5}, "triple_over_quadruple_in_%": 0.2}, {"distance_Å": 0.8, "r²SCAN_eV": {"double_zeta": 324.7, "triple_zeta": 319.7, "quadruple_zeta": 318.9}, "triple_over_quadruple_in_%": 0.2}, {"distance_Å": 1.3, "r²SCAN_eV": {"double_zeta": 25.57, "triple_zeta": 24.93, "quadruple_zeta": 24.86}, "triple_over_quadruple_in_%": 0.3}, {"distance_Å": 1.6, "r²SCAN_eV": {"double_zeta": 3.296, "triple_zeta": 3.117, "quadruple_zeta": 3.13}, "triple_over_quadruple_in_%": -0.4}], "against_VASP": {"about": "How close VASP's PAW files can come. These are other runs than those above: r²SCAN without spin and with Fermi smearing of 0.3 eV, for the pair and its atoms, so that both codes treat spin and occupations alike. The values are free energies. VASP had its PBE-made files, a cubic box of 11 Å and the stated cutoff. Its error is against PySCF with all electrons, and includes those of its frozen cores, its overlapping spheres, its cutoff and its box, and that of PySCF's basis. The box's reached 3.5% in tests with Cs, at 3 eV. VASP's error is given as a percentage only where the all-electron repulsion is over 3 eV. A null is a run that didn't converge or finish, as VASP's may not where its spheres overlap far.", "values": [{"distance_Å": 1.0, "all_electrons_eV": 115.1, "VASP_eV": {"Ni and Rh at 400 eV": 17.55, "Ni_pv and Rh_pv at 400 eV": 109.5, "Ni_sv_GW and Rh_sv_GW at 900 eV": 144.0}, "error_in_%": {"Ni and Rh at 400 eV": -84.8, "Ni_pv and Rh_pv at 400 eV": -4.9, "Ni_sv_GW and Rh_sv_GW at 900 eV": 25.1}}, {"distance_Å": 1.1, "all_electrons_eV": 69.61, "VASP_eV": {"Ni and Rh at 400 eV": 10.12, "Ni_pv and Rh_pv at 400 eV": 62.1, "Ni_sv_GW and Rh_sv_GW at 900 eV": 80.57}, "error_in_%": {"Ni and Rh at 400 eV": -85.5, "Ni_pv and Rh_pv at 400 eV": -10.8, "Ni_sv_GW and Rh_sv_GW at 900 eV": 15.7}}, {"distance_Å": 1.2, "all_electrons_eV": 41.45, "VASP_eV": {"Ni and Rh at 400 eV": 7.734, "Ni_pv and Rh_pv at 400 eV": 36.74, "Ni_sv_GW and Rh_sv_GW at 900 eV": 45.77}, "error_in_%": {"Ni and Rh at 400 eV": -81.3, "Ni_pv and Rh_pv at 400 eV": -11.4, "Ni_sv_GW and Rh_sv_GW at 900 eV": 10.4}}, {"distance_Å": 1.3, "all_electrons_eV": 24.03, "VASP_eV": {"Ni and Rh at 400 eV": 6.534, "Ni_pv and Rh_pv at 400 eV": 22.52, "Ni_sv_GW and Rh_sv_GW at 900 eV": 25.76}, "error_in_%": {"Ni and Rh at 400 eV": -72.8, "Ni_pv and Rh_pv at 400 eV": -6.3, "Ni_sv_GW and Rh_sv_GW at 900 eV": 7.2}}, {"distance_Å": 1.4, "all_electrons_eV": 13.29, "VASP_eV": {"Ni and Rh at 400 eV": 5.132, "Ni_pv and Rh_pv at 400 eV": 13.73, "Ni_sv_GW and Rh_sv_GW at 900 eV": 13.97}, "error_in_%": {"Ni and Rh at 400 eV": -61.4, "Ni_pv and Rh_pv at 400 eV": 3.3, "Ni_sv_GW and Rh_sv_GW at 900 eV": 5.1}}, {"distance_Å": 1.5, "all_electrons_eV": 6.665, "VASP_eV": {"Ni and Rh at 400 eV": 3.357, "Ni_pv and Rh_pv at 400 eV": 7.688, "Ni_sv_GW and Rh_sv_GW at 900 eV": 6.959}, "error_in_%": {"Ni and Rh at 400 eV": -49.6, "Ni_pv and Rh_pv at 400 eV": 15.4, "Ni_sv_GW and Rh_sv_GW at 900 eV": 4.4}}, {"distance_Å": 1.6, "all_electrons_eV": 2.579, "VASP_eV": {"Ni and Rh at 400 eV": 1.456, "Ni_pv and Rh_pv at 400 eV": 3.414, "Ni_sv_GW and Rh_sv_GW at 900 eV": 2.733}}, {"distance_Å": 1.8, "all_electrons_eV": -1.423, "VASP_eV": {"Ni and Rh at 400 eV": -1.499, "Ni_pv and Rh_pv at 400 eV": -1.206, "Ni_sv_GW and Rh_sv_GW at 900 eV": -1.359}}, {"distance_Å": 2.0, "all_electrons_eV": -2.699, "VASP_eV": {"Ni and Rh at 400 eV": -2.701, "Ni_pv and Rh_pv at 400 eV": -2.656, "Ni_sv_GW and Rh_sv_GW at 900 eV": -2.666}}, {"distance_Å": 2.2, "all_electrons_eV": -2.86, "VASP_eV": {"Ni and Rh at 400 eV": -2.852, "Ni_pv and Rh_pv at 400 eV": -2.846, "Ni_sv_GW and Rh_sv_GW at 900 eV": -2.835}}]}, "notes_on_the_results": {"doubts": ["The free Ni atom was run several times, for different pairs, and ended in determinants within 0.001 eV of each other, which differ in how its open shell is filled. Their highest filled levels run from -5.02 to -4.99 eV, so that level is unsure by 0.6%.", "At 1.8 Å a coupled-cluster amplitude is over 0.25, so one determinant describes the pair poorly, and MP2 and CCSD(T) are less sure there.", "At 1.4, 1.5, 1.6 Å MP2 is over 1.5 eV and over 10% from CCSD(T), so its second order isn't enough there."]}, "run_times": ["a free atom's levels in PySCF, in r²SCAN and then Hartree–Fock, to choose its frozen core, 2 runs (1 atoms): 14 to 23 s each on 16 vCPUs (AMD EPYC).", "all-electron runs of a free atom in PySCF: a search of its configurations in r²SCAN, and then LDA, PBE0, ωB97M-V, Hartree–Fock, MP2 and CCSD(T), 2 runs (1 atoms): 123 to 159 s each on 16 vCPUs (AMD EPYC, Intel Xeon).", "all-electron runs of the pair at each distance in PySCF: a search of its configurations in r²SCAN, and then LDA, PBE0, ωB97M-V, Hartree–Fock, MP2 and CCSD(T) (2 atoms): 9,682 s on 32 vCPUs (AMD EPYC).", "a search of the pair's configurations, in all-electron Hartree–Fock in PySCF (2 atoms): 4,738 s on 16 vCPUs (AMD EPYC).", "all-electron runs of a free atom in PySCF, from each high-spin filling of its s and d orbitals: r²SCAN, LDA, PBE0, ωB97M-V, Hartree–Fock, MP2 and CCSD(T), 2 runs (1 atoms): 142 to 159 s each on 16 vCPUs (AMD EPYC).", "all-electron r²SCAN single points without spin in PySCF, of the pair and its atoms (2 atoms): 219 s on 16 vCPUs (AMD EPYC)."]}